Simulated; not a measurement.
{"formula": "BiGa2RuO8", "space_group": "Cmmm", "property": "orbital make-up of the electronic states", "method": {"name": "r²SCAN, with Löwdin's projections of the states", "program": "our DFT code", "known_error": "In our tests on 61 crystals, our DFT code and VASP agreed within 0.05 eV on a centre and 1 point on a share nine times in ten, but another choice of orbitals often changes a share by 10 to 60% of itself, and typically moves a centre by 0.1 eV, or by 0.3 for an early metal's d and 0.7 for a metal's p."}, "notes": ["Our DFT code projects the states on free atoms' orbitals, made orthogonal by Löwdin's method, and our own script averages over energy, so counts and shares are approximate.", "A shell's centre is the mean energy of the middle 80% of its filled states, over all its element's atoms, and its marks are the means around their 10% and 90% points. Its count includes its share of the bonds, so a formally empty shell has one too.", "What a shell has below the lowest energy that is counted, as in the 2s bands of N, O and F, is left out, so its count can be short.", "Energies are from the valence-band top, and states are counted down to −12 eV, or −17 for Bi 6s and Ga 4s. A shell may have gaps between its marks, so its centre is a mean and needn't be a level. Weight in a distant band can pull a mark far out, and the centre too.", "The shares of the highest filled and the lowest empty state are means over any states that are degenerate with them. Those within 0.3 eV can differ, since a flatter band nearby can outweigh that state.", "The rest of the states lies in shells that aren't named, such as most elements' outer s, or in no orbital, as between the atoms. Most metals' empty p shells aren't projected on, so their neighbours' counts and shares take in part of that weight.", "These states are calculated without spin–orbit coupling, which would split Bi 6p.", "The remaining notes are on the crystal's structure and ground state.", "The magnetic orders were compared without spin–orbit coupling, which is strong on Ru, and can change which is lowest.", "r²SCAN can choose the wrong magnetic order, or give one to a crystal that really has none."], "caution": "The crystal's structure or ground state is in some doubt; see the notes after the results.", "values": {"filled_shells": {"Bi 6s": {"electrons_per_atom": 1.1, "centre_eV": -9.28, "lower_mark_eV": -10.5, "upper_mark_eV": -3.2}, "Bi 6p": {"electrons_per_atom": 1.1, "centre_eV": -4.93, "lower_mark_eV": -6.8, "upper_mark_eV": -2.2}, "Ga 4s": {"electrons_per_atom": 0.5, "centre_eV": -6.62, "lower_mark_eV": -8.1, "upper_mark_eV": -3.7}, "Ga 4p": {"electrons_per_atom": 0.7, "centre_eV": -4.49, "lower_mark_eV": -6.6, "upper_mark_eV": -2.3}, "Ru 4d": {"electrons_per_atom": 5.6, "centre_eV": -3.84, "lower_mark_eV": -6.8, "upper_mark_eV": -0.3}, "O 2p": {"electrons_per_atom": 4.9, "centre_eV": -3.32, "lower_mark_eV": -6.5, "upper_mark_eV": -1.3}}, "shares_within_0.3_eV_of_the_valence_band_top_percent": {"Ru 4d": 47, "O 2p": 47, "Ga 4p": 1, "Bi 6p": 1, "Ga 4s": 1, "Bi 6s": 1, "the rest": 2}, "shares_within_0.3_eV_of_the_conduction_band_bottom_percent": {"O 2p": 50, "Ru 4d": 46, "Ga 4p": 1, "the rest": 3}, "shares_of_the_highest_filled_state_percent": {"O 2p": 55, "Ru 4d": 41, "Ga 4p": 2, "the rest": 2}, "shares_of_the_lowest_empty_state_percent": {"O 2p": 50, "Ru 4d": 44, "Ga 4p": 2, "Bi 6s": 1, "Bi 6p": 1, "the rest": 3}}, "structure": {"cell": {"a": 6.454, "b": 6.513, "c": 6.286}, "sites": [["Bi", "2a", 0, 0, 0], ["Ga", "4l", 0, 0.5, 0.2533], ["Ru", "2d", 0, 0, 0.5], ["O", "4g", 0.3192, 0, 0], ["O", "4h", 0.2939, 0, 0.5], ["O", "8n", 0, 0.2005, 0.2694]], "relaxed_in": "r²SCAN", "starting_structure": "a calculated one from the Alexandria database"}, "ground_state": {"method": "r²SCAN", "program": "our DFT code", "energy_above_hull_meV_per_atom": 61, "magnetic_order": "antiferromagnetic"}, "notes_on_the_results": {"notes": ["The remaining notes are on the crystal's structure and ground state.", "Without a U, the gap in r²SCAN of a compound with moments on an open d shell can be several times too narrow."]}, "run_times": {"this_property": ["Our DFT code, r²SCAN single point with density of states (24 atoms, 5×5×5 k-mesh, 10×10×10 k-mesh for the density of states, spin-polarised): 57 s on 16 vCPUs (AMD EPYC)."]}}